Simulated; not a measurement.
{"formula": "Fr3Pu2Cl8", "space_group": "P-1", "property": "Bader charges", "method": {"name": "r²SCAN+U (U = 1 eV on Pu), with Bader's analysis of the density", "program": "our DFT code", "known_error": "In our tests on over 100 crystals, our DFT code's and VASP's mean charges of an element differed by 0.01 e in the median, and by about 0.3 e at most, in perchlorates, where our DFT code's match a calculation with all the electrons."}, "notes": ["A Bader charge is not an oxidation state: in a salt it's usually smaller, and in an alloy it also counts how the atoms share the space.", "Our own script averages the atoms' charges, and gives any maximum of the density on a bond between two like atoms of a non-metal or metalloid to those atoms.", "The values leave out spin–orbit coupling.", "The remaining notes are on the crystal's structure and ground state.", "Nearly all the compounds of Fr from which the hull is built are copies of like elements' compounds, so a missing competing phase is likelier than usual.", "r²SCAN+U can choose the wrong magnetic order, or give one to a crystal that really has none."], "caution": "The crystal's structure or ground state is in some doubt; see the notes after the results.", "structure": {"cell": {"a": 7.1, "b": 8.264, "c": 10.395, "alpha": 111.15, "beta": 91.01, "gamma": 110.98}, "sites": [["Fr", "1a", 0, 0, 0], ["Fr", "2i", 0.4669, 0.8588, 0.2248], ["Pu", "2i", 0.2362, 0.4764, 0.6148], ["Cl", "2i", 0.0217, 0.714, 0.6514], ["Cl", "2i", 0.0648, 0.2499, 0.7562], ["Cl", "2i", 0.4938, 0.2841, 0.5039], ["Cl", "2i", 0.477, 0.7469, 0.8668]], "relaxed_in": "r²SCAN+U (U = 1 eV on Pu)", "starting_structure": "a guess, made by putting other elements into another crystal's structure, with its cell estimated from like compounds, by learned potentials and a fit to DFT's volumes"}, "values": {"mean_charges_e": {"Fr": 0.89, "Pu": 1.84, "Cl": -0.79}, "mean_basin_volumes_Å3": {"Fr": 44.5, "Pu": 22.9, "Cl": 36.7}}, "ground_state": {"method": "r²SCAN+U", "program": "our DFT code", "energy_above_hull_meV_per_atom": 15, "magnetic_order": "ferromagnetic", "kind_of_order_is_decided_in_this_method": false}, "notes_on_the_results": {"notes": ["The basins leave out 10% of the cell, where the density is under 0.001 electrons per bohr³.", "The remaining notes are on the crystal's structure and ground state.", "The ground state's moments on plutonium are the spins alone, without the orbital moments that spin–orbit coupling brings. The real moments on plutonium, and their order, may be quite different, or they may vanish.", "The magnetic order is undecided, since the lowest states are too close to rank with confidence."]}, "run_times": {"this_property": ["Our DFT code, r²SCAN+U single point with Bader charges (13 atoms, 100 k-points, spin-polarised): 2.3 min on 16 vCPUs (Intel Xeon)."]}}